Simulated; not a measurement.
{"formula": "FeSi", "space_group": "P2_13", "property": "the optical frequencies, with the atoms that move in each", "method": {"name": "lattice dynamics at Γ, starting from the crystal as relaxed in r²SCAN", "program": "our DFT code", "run_in": "r²SCAN", "as_run": ["Our DFT code calculated the vibrations at Γ from displacements in r²SCAN, for the relaxed crystal, in its magnetic order and averaged over that order's domains."], "in_general": "The harmonic frequencies at the zone centre of the primitive cell are calculated in the ground state's own method and magnetic order, for a metal or an insulator. They leave out the longitudinal shift, anharmonicity and the rest of the zone, so they can't show that a crystal is stable. Against 15 or more crystals' measurements, r²SCAN's and HSE06's highest frequency was typically 2 or 3% off, more if soft. Our DFT code gives the force constants, or VASP the forces on displaced atoms, from which our own scripts take them. The scripts impose the crystal's symmetry and the acoustic sum rule, and find the modes."}, "notes": ["Our DFT code calculated the vibrations at Γ from displacements in r²SCAN, for the relaxed crystal, in its magnetic order and averaged over that order's domains."], "structure": {"cell": {"a": 4.445}, "sites": [["Fe", "4a", 0.1109, 0.1109, 0.1109], ["Si", "4a", 0.4052, 0.4052, 0.4052]], "relaxed_in": "r²SCAN", "starting_structure": "a calculated one from the Materials Project"}, "values": {"lowest_optical_vibration_at_Γ_in_cm⁻¹": 215, "highest_vibration_at_Γ_without_the_longitudinal_shift_in_cm⁻¹": 457}, "notes_on_the_results": {"notes": ["Optical vibrations at Γ in cm⁻¹, each with the element that has the largest share of its kinetic energy: 215 (×2, 56% Fe), 230 (×3, 66% Fe), 239 (97% Fe), 268 (×3, 73% Fe), 332 (×3, 56% Si), 334 (×2, 56% Si), 352 (×3, 71% Si), 403 (97% Si), 457 (×3, 79% Si).", "Each element's frequency in cm⁻¹, if one of its atoms moved in every primitive cell, all in step, with the other atoms held, as a root mean square over sites and directions: Fe 268 and Si 339. The root mean square of all the frequencies at Γ, with the three acoustic ones as zero, is 305 cm⁻¹."]}, "run_times": {"this_calculation": ["Our DFT code, r²SCAN finite-difference Γ-point phonons with their ground state (16 atoms, 504 k-points, spin-polarised): 57 min on 16 vCPUs (AMD EPYC)."]}}